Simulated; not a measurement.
{"formula": "Bi6Ti3TeO18", "space_group": "P1", "property": "refractive index and optical absorption", "method": {"name": "r²SCAN by independent particles, moved to HSE06's gap, without excitons, local fields, phonons or spin–orbit coupling", "program": "dft", "known_error": "In our tests on 54 crystals with direct gaps over 1.2 eV, it missed the refractive index measured below the gap by 3% on average, while Abbe numbers were about a quarter too high, and absorption near the edge was often only half the measured."}, "notes": ["If p, d or f levels of Bi and Te form a band edge, spin–orbit coupling mixes them, which can brighten a weak or forbidden transition, though not one that parity forbids, and can shrink the spread between polarisations.", "The onsets share the error of HSE06's gap. In our tests on 25 oxides of early transition metals to which it gave 2 to 4 eV, HSE06 missed the measured gap, mostly an edge of absorption, by 0.4 eV on average, and was usually too wide.", "Coordinates of k are in the reciprocal axes of the conventional cell."], "values": {"refractive_index_at_long_wavelengths": 2.33, "electronic_permittivity": 5.45, "refractive_index_at_589_nm": 2.42, "refractive_index_at_589_nm_by_polarisation": {"at 47° from b": 2.4, "at 45° from b": 2.41, "at 26° from a": 2.44}, "birefringence_at_long_wavelengths": 0.039, "birefringence_at_589_nm": 0.047, "abbe_number": 22, "onset_of_direct_absorption_at_1_per_μm_eV": 3.98, "onset_above_band_gap_eV": 0.24, "onset_of_direct_absorption_at_10_per_μm_eV": 4.49, "direct_absorption_at_589_nm_per_μm": 0, "efficiency_of_an_ideal_solar_cell_0.5_μm_thick_by_direct_absorption_percent": 0.2}, "structure": {"cell": {"a": 5.355, "b": 5.39, "c": 13.001, "alpha": 90.06, "beta": 101.88, "gamma": 90.17}, "sites": [["Bi", "1a", 0, 0, 0], ["Bi", "1a", 0.069, 0.4882, 0.2043], ["Bi", "1a", 0.2771, 0.4822, 0.6084], ["Bi", "1a", 0.4698, 0.5054, 0.0008], ["Bi", "1a", 0.6044, -0.0001, 0.2019], ["Bi", "1a", 0.7654, 0.0079, 0.6141], ["Ti", "1a", 0.1909, 0.0474, 0.4177], ["Ti", "1a", 0.3586, 0.0377, 0.7761], ["Ti", "1a", 0.8703, 0.5439, 0.7802], ["Te", "1a", 0.6909, 0.5577, 0.4242], ["O", "1a", 0.0495, 0.0741, 0.2794], ["O", "1a", 0.0679, 0.281, 0.7287], ["O", "1a", 0.1135, 0.7778, 0.7322], ["O", "1a", 0.2752, 0.2644, 0.098], ["O", "1a", 0.287, 0.7645, 0.0971], ["O", "1a", 0.3372, 0.0809, 0.5824], ["O", "1a", 0.3895, 0.3635, 0.4119], ["O", "1a", 0.3886, 0.0427, 0.9122], ["O", "1a", 0.4837, 0.8557, 0.4077], ["O", "1a", 0.5686, 0.3401, 0.7514], ["O", "1a", 0.6441, 0.84, 0.7543], ["O", "1a", 0.6802, 0.5479, 0.2782], ["O", "1a", 0.6973, 0.5858, 0.5755], ["O", "1a", 0.7744, 0.2676, 0.0978], ["O", "1a", 0.7858, 0.7655, 0.0991], ["O", "1a", 0.9228, 0.287, 0.4628], ["O", "1a", 0.9734, 0.5407, 0.9157], ["O", "1a", 0.9861, 0.7785, 0.452]], "relaxed_in": "r²SCAN", "starting_structure": "a guess, made by putting other elements into another crystal's structure, and relaxing or resizing it with learned potentials"}, "ground_state": {"method": "r²SCAN", "program": "dft", "energy_above_hull_meV_per_atom": 0, "magnetic_order": "none"}, "notes_on_the_results": {"notes": ["Every transition is moved up by 0.84 eV, which makes the least direct gap 3.75 eV, as in HSE06. That is also its band gap.", "The transition across r²SCAN's least direct gap, at the zone-boundary point k = (0.5, −0.5, 0), is weak: its Kane energy 2|p|²/m is 0.11 eV, as a mean over polarisations. The first transition at that point whose mean Kane energy is 1 eV or more lies 1.48 eV higher.", "Some polarisation reaches 1 per μm at 3.78 eV, and at 4.16 eV all of them do, a spread of 0.39 eV. The first polarisation lies at 32° from a and the last at 22° from c, 72° apart.", "Up to 11 eV, the mean ε₂, smoothed by 0.1 eV, has a peak of 8.2 at 7.5 eV.", "Spin–orbit coupling, which is left out, narrows the band gap by 0.12 eV, but hardly changes the least direct one.", "The remaining notes are on the crystal's structure and ground state.", "Without spin–orbit coupling, a wide gap in r²SCAN of an oxide of Bi is typically within about 10% of the measured edge of absorption."]}, "run_times": {"this_property": ["HSE06 single point with band energies (28 atoms, 30 k-points, bands at 8 k-points): 95 s on 16 vCPUs (AMD EPYC).", "r²SCAN single point with independent-particle optics (28 atoms, 60 k-points, 30-point k-mesh for the optics, 221 bands, k·p interpolation between the k-points): 60 s on 16 vCPUs (AMD EPYC).", "r²SCAN single point with independent-particle optics (28 atoms, 60 k-points, 1 k-point for the optics, 58 empty bands): 37 s on 16 vCPUs (AMD EPYC).", "Together these used 51 vCPU-minutes."]}}